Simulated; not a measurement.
{"formula": "Sr0.5Ba0.5Gd2O4", "space_group": "Pnma", "property": "random alloy", "of": {"alloy": "Sr1-xBaxGd2O4", "x": 0.5}, "method": {"name": "r²SCAN on a special quasirandom cell of 112 atoms, at 0 K and without the entropy of mixing; the gap is HSE06's without spin–orbit coupling, from that cell's highest filled level to its lowest empty one", "program": "The DFT code, and icet 4.0 for the arrangement", "known_error": "In our tests on crystals other than halides to which it gave 4 to 6 eV, HSE06 missed 14 measured band gaps by 0.4 eV on average, nearly always too narrow, and 28 edges of absorption by as much, either way."}, "notes": ["The gap is that of one small arrangement, whose outermost levels may lie on a few atoms, so it can differ in a larger cell.", "In our tests two codes' mixing energies differed by up to 1.3 meV per atom, which here would be 0.04 eV in the interaction parameter.", "r²SCAN can choose the wrong magnetic order for an end member, or give one to a crystal that really has none.", "The distances are means over each shared site's 8 nearest atoms."], "values": {"band_gap_eV": 4.89, "mixing_energy_meV_per_atom": 4.4, "interaction_parameter_eV_per_shared_site": 0.124, "formation_energy_eV_per_atom": -3.49, "net_spin_moment_μB_per_atom": 0.0, "mean_sizes_of_spin_moments_in_atomic_spheres_μB": {"Gd": 6.84}, "density_g_per_cm3": 7.43, "volume_Å3_per_atom": 15.67, "volume_above_vegards_law_percent": 0.2, "mean_nearest_neighbour_distances_Å": {"Sr–O": 2.74, "Ba–O": 2.81}}, "structure": {"cell": {"a": 10.329, "b": 3.493, "c": 12.164}, "sites": [[{"Sr": 0.5, "Ba": 0.5}, "4c", 0.2523, 0.25, 0.1482], ["Gd", "4c", 0.4218, 0.25, 0.3884], ["Gd", "4c", 0.4235, 0.25, 0.8888], ["O", "4c", 0.0141, 0.25, 0.2834], ["O", "4c", 0.1234, 0.25, 0.5191], ["O", "4c", 0.2118, 0.25, 0.8284], ["O", "4c", 0.4275, 0.25, 0.5768]], "relaxed_in": "r²SCAN", "starting_structure": "one between the relaxed SrGd2O4 and BaGd2O4, both begun in the structure of SrGd2O4, which is a measured one from the Crystallography Open Database"}, "ground_state": {"method": "r²SCAN", "program": "dft", "energy_above_hull_meV_per_atom": 4}, "notes_on_the_results": {"notes": ["The cell's spins were started in the antiferromagnetic order that was found for BaGd2O4. No other start was tried, so a lower state may exist, and a real alloy's spins may be disordered. The mixing energy is taken from each end member's own lowest state, which for SrGd2O4 is antiferromagnetic.", "The structure is the supercell's average, in SrGd2O4's symmetry, and the atoms lie up to 0.10 Å from its sites. A learned potential took the relaxation's first steps, and DFT finished it.", "The formation energy is relative to bcc Ba, fcc Sr (ferromagnetic in r²SCAN, unlike the real metal; the moments lower that metal by about 8 meV per Sr atom), ferromagnetic hcp Gd and O₂ molecules.", "Another structure of this formula, one from the Materials Project in space group Pmc2_1, lies 1 meV per atom below the crystal, which counts as a tie, and has nearly the same volume."]}, "run_times": {"this_property": ["The learned potential PET-OMat, first guess at the structure, which DFT may not use, 2 runs (28 atoms): 11 to 12 s each on 4 vCPUs (AMD EPYC).", "r²SCAN single point, 14 runs (28 atoms, spin-polarised): from 27 s (24 k-points, light settings) to 2.5 min (108 k-points) on 4 vCPUs, summing to 11 min.", "r²SCAN single point, 44 runs (spin-polarised): from 8 s (28 atoms, 24 k-points, light settings) to 61 s (28 atoms, 108 k-points) on 16 vCPUs (AMD EPYC), summing to 11 min.", "r²SCAN relaxation, 2 runs (28 atoms, spin-polarised): 60 s (24 k-points, 5 steps) and 76 s (20 k-points, 6 steps) on 4 vCPUs (Intel Xeon 6975P-C).", "r²SCAN single point with band energies (28 atoms, 108 k-points, bands at 52 k-points, spin-polarised): 5.4 min on 4 vCPUs (Intel Xeon 6975P-C).", "r²SCAN single point with band energies (28 atoms, 108 k-points, bands at 4 k-points, spin-polarised): 36 s on 16 vCPUs (AMD EPYC).", "r²SCAN single point, 12 runs (28 atoms, 24 k-points, spin-polarised): from 31 s (light settings) to 50 s on 4 vCPUs (AMD EPYC), summing to 8.8 min.", "r²SCAN single point, 47 runs (spin-polarised): from 8 s (28 atoms, 24 k-points, light settings) to 6.2 min (112 atoms, 24 k-points) on 16 vCPUs (AMD EPYC), summing to 20 min.", "r²SCAN relaxation, 3 runs (spin-polarised, 5 steps): from 20 s (28 atoms, 12 k-points) to 4.2 min (112 atoms, 8 k-points) on 16 vCPUs (AMD EPYC), summing to 5.0 min.", "r²SCAN single point with band energies, 4 runs (spin-polarised): from 49 s (28 atoms, 108 k-points, bands at 4 k-points) to 21 min (112 atoms, 24 k-points, bands at 55 k-points) on 16 vCPUs (AMD EPYC), summing to 31 min.", "The learned potential PET-OMat, relaxations of the shaken end members, with the choice of their supercell (112 atoms): 45 s on 4 vCPUs (AMD EPYC).", "icet and the learned potential PET-OMat, search for a special quasirandom structure, and its relaxation to start DFT from (112 atoms): 87 s on 4 vCPUs (AMD EPYC).", "HSE06 single point (112 atoms, 2 k-points, spin-polarised): 2.0 min on 32 vCPUs (AMD EPYC).", "Together these used 21 vCPU-hours.", "Its runs, timed or not, include those on its pure end members."]}}